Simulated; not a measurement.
{"fragment": "N(CH3)2", "formula": "C2H6N", "face": "Ru(0001)", "about": "Part of a network of reactions for the thermal atomic layer deposition of Ru on itself. The slab was cut from the crystal at rev-vdW-DF2's lattice (a = 2.711, c = 4.276 Å), and is 6.4 Å thick, with its lowest 50% of atoms held. In rev-vdW-DF2's tests of this slab with Cl, CO and an adatom, a finer k-mesh than the energies' moved an energy of adsorption by up to 0.01 eV (0.5%), a wider cell (where the site was the same) by 0.01 eV (0.6%), and more held layers by 0.07 eV (3.3%), where the percentages are of those energies' mean size.", "method": "Plane-wave PAW DFT. rev-vdW-DF2 made the structures and vibrations, from starts that learned potentials proposed, and r²SCAN+rVV10, optB88-vdW and RPBE are single points on those structures. optB88-vdW is close kin to rev-vdW-DF2, so their agreement shows little, and RPBE has no dispersion, so it binds large fragments too weakly. A star marks what is adsorbed. Each fragment is alone in its cell on a clean face, where a film that grows is crowded and rough. Energies are electronic, with no zero-point energy unless they say so. The slab is Ru64, with its lowest 32 atoms held, in a cell of 1.02 nm² by 22.5 Å, with a dipole correction. Its k-mesh is 2×2 shifted for structures and 3×3 shifted for energies, which are extrapolated from a Gaussian smearing of 0.2 eV. Each energy had a search for lower electronic states. rev-vdW-DF2's also tested for a magnet, and the other methods have spin only where it found one. Free molecules and solids were relaxed in rev-vdW-DF2 too, in cells and meshes of their own, and each method has one cutoff for them and the slab. Atoms count as bonded within 1.22 times the sum of their covalent radii plus 0.1 Å, and hollows of different stacking aren't told apart. Wavenumbers are with the slab held still, so by the reduced mass the stretch of a bond to one of its atoms is too low, by up to about half where that atom is much the lighter.", "search": "The learned potential PET-MAD relaxed 112 starts, which were made by docking it at random sites. It then tried 64 changes to the lowest. Another learned potential relaxed 144 more starts. DFT relaxed 2 of the proposed structures.", "known_errors": ["Against 9 binding energies of H, O and small molecules on Ru, Rh and Ir, derived from measurements, the mean absolute error was 0.33 eV (29% of the mean size) in rev-vdW-DF2, 0.49 (43%) in r²SCAN+rVV10, 0.33 (29%) in optB88-vdW and 0.29 (25%) in RPBE. In rev-vdW-DF2, all of them were too strong. RPBE's error is mostly that of NH₃ and two alkanes, which it binds too weakly or not at all. In rev-vdW-DF2, 7 differences between them of over 0.2 eV (0.61 on average) were 25% off, and 100% had the right sign. So rev-vdW-DF2 missed our pass mark (0.2 eV and 25%, with differences under 50% off and 85% right in sign). Trends between faces are barely tested. No measured case had a halogen, a precursor or a large ligand, or was on Mo or a compound.", "A random 75 early fragments were searched again, about three times as hard and from another seed. In rev-vdW-DF2 that found a state over 0.1 eV lower (3% of a mean formation energy) in 6 of them, by at most 0.8 eV. The larger ones among them had had about 50 to 65 starts on PET-MAD, where later ones have 112."], "first_starts_that_became_something_else_on_PET-MAD": {"CH3NCH* + 2 H*": 6, "CH3NCH2* + H*": 2}, "formation_energy_eV": {"reaction": "2 CH4(g) + NH3(g) → N(CH3)2* + 2.5 H2(g)", "rev-vdW-DF2": 0.88, "r²SCAN+rVV10": 0.95, "optB88-vdW": 0.87, "RPBE": 2.27, "range": "1.40 eV, 113% of their mean size (0.08 eV without RPBE)", "signs": "agree"}, "in_rev-vdW-DF2": {"bonded": "N to 2 Ru", "bonds_to_the_slab_Å": {"N5–Ru(s)": [2.14, 2.15]}, "own_bonds_Å": {"C1–H2": 1.1, "C1–H3": 1.12, "C1–H4": 1.1, "C1–N5": 1.47, "N5–C6": 1.47, "C6–H7": 1.12, "C6–H8": 1.1, "C6–H9": 1.1}, "bader_charge_e": -0.29, "bader_charges_e": {"C1": 0.32, "H2": 0.02, "H3": -0.02, "H4": 0.02, "N5": -0.97, "C6": 0.32, "H7": -0.03, "H8": 0.03, "H9": 0.03}, "work_function_eV": {"clean": 5.3, "with_it": 4.47}, "d_band_centre_of_the_bonded_atoms_when_clean_eV": -1.46, "largest_move_of_a_slab_atom_Å": 0.08, "wavenumbers_cm-1": "102 124 157 197 222 277 288 398 501 896 1009 1037 1084 1102 1168 1324 1342 1386 1411 1430 1445 2704 2719 2900 2905 2952 2955", "poses_and_their_eV_above_it_on_the_structures_mesh": [["N to 2 Ru", 0.0], ["N to 1 Ru", 0.5]], "structure_Å": "C1 0.00 0.00 2.64; H2 -0.90 -0.02 3.27; H3 0.00 -0.97 2.07; H4 0.91 -0.01 3.27; N5 0.00 1.18 1.76; C6 0.00 2.36 2.63; H7 0.00 3.33 2.06; H8 -0.91 2.38 3.26; H9 0.90 2.38 3.26; Ru(s) 1.30 1.19 0.06; Ru(s) -1.32 1.19 0.06"}, "run_times": ["a search for a fragment's poses with the learned potential PET-MAD (73 atoms): 588 s on 16 vCPUs (AMD EPYC).", "relaxations with a learned potential, and not DFT (73 atoms): 22 s on one shared H100.", "rev-vdW-DF2 relaxation of a slab, 3 runs (64 to 73 atoms): 29 to 187 s each on 16 vCPUs (AMD EPYC).", "rev-vdW-DF2 single point on a slab, with a search for lower electronic states, 3 runs (64 to 73 atoms): 16 to 333 s each on 16 vCPUs (AMD EPYC).", "r²SCAN+rVV10 single point on a slab, with a search for lower electronic states, 2 runs (64 to 73 atoms): 130 to 219 s each on 16 vCPUs (AMD EPYC).", "optB88-vdW single point on a slab, with a search for lower electronic states, 2 runs (64 to 73 atoms): 32 to 61 s each on 16 vCPUs (AMD EPYC).", "RPBE single point on a slab, with a search for lower electronic states, 2 runs (64 to 73 atoms): 24 to 48 s each on 16 vCPUs (AMD EPYC).", "rev-vdW-DF2 force constants of an adsorbate by finite differences in the DFT code, 2 runs (73 atoms): 381 to 441 s each on 16 vCPUs (AMD EPYC)."]}